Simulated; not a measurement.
{"formula": "RaTaF7", "space_group": "P2_1/m", "property": "spin–orbit splittings at the band edges", "method": {"name": "r²SCAN with spin–orbit coupling", "program": "dft", "known_error": "In our tests on 11 semiconductors with no atom heavier than tellurium, r²SCAN's split-off energies were typically 5% under the measured ones (in Carrier and Wei, arXiv:cond-mat/0403409), while its gaps are usually too narrow, and its spin splittings have had only one test against measurement (Sakano et al., arXiv:1205.3005)."}, "notes": ["The bands, and so the gap, were made self-consistent with spin–orbit coupling, with no atom moved.", "The crystal has an inversion, which with time reversal keeps every level twofold, so no band's spins are split.", "Coordinates of k are in the reciprocal axes of the conventional cell.", "The remaining notes are on the crystal's structure and ground state.", "Nearly all the compounds of Ra from which the hull is built are copies of like elements' compounds, so a missing competing phase is likelier than usual.", "The gap of a halide in r²SCAN is typically 25 to 35% too narrow, by our tests."], "caution": "The crystal's structure or ground state is in some doubt; see the notes after the results.", "values": {"r²SCAN_gap_without_the_coupling_eV": 6.42, "r²SCAN_gap_with_the_coupling_eV": 6.39, "valence_top_at": "Γ", "conduction_bottom_at": "zone-boundary point k = (0, 0, 0.5)", "valence_spin_splitting_meV": 0, "valence_spin_splitting_coefficient_α_eV_Å": 0, "conduction_spin_splitting_meV": 0, "conduction_spin_splitting_coefficient_α_eV_Å": 0}, "structure": {"cell": {"a": 5.047, "b": 7.655, "c": 7.154, "beta": 94.02}, "sites": [["Ra", "2e", 0.0354, 0.25, 0.3073], ["Ta", "2e", 0.4539, 0.25, 0.7822], ["F", "2e", 0.1536, 0.25, 0.935], ["F", "2e", 0.6122, 0.25, 0.0409], ["F", "2e", 0.5823, 0.25, 0.5252], ["F", "4f", 0.2026, 0.0819, 0.6476], ["F", "4f", 0.3356, 0.541, 0.2082]], "relaxed_in": "r²SCAN", "starting_structure": "a guess, made by putting other elements into another crystal's structure, with its cell estimated from like compounds, by learned potentials and a fit to DFT's volumes"}, "ground_state": {"method": "r²SCAN", "program": "dft", "energy_above_hull_meV_per_atom": 12, "magnetic_order": "none"}, "notes_on_the_results": {"notes": ["Without the coupling, neither edge is a threefold level that lies clear of the other bands, so no split-off energy is given.", "The remaining notes are on the crystal's structure and ground state.", "The crystal lies 12 meV per atom above another structure of this formula, one built by analogy with a form of BaTaF₇, in space group Pa-3."]}, "run_times": {"this_property": ["r²SCAN+SOC single point with band energies (18 atoms, 45 k-points, with a search for the band edges over many further k-points): 7.9 min on 16 vCPUs (Intel Xeon)."]}}